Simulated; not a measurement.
{"property": "capture of carriers at a defect's level", "host": "Hf₀.₅Zr₀.₅O₂ in hafnia's polar orthorhombic form, with Hf and Zr in alternate (001) planes", "formula": "HfZrO4", "space_group": "Pc", "defect": "La on a site of Hf next to Si on a site of Hf", "symbol": "La_Hf–Si_Hf", "level": "(+2/+1)", "series": ["Capture at the levels of La_Hf–Si_Hf in Hf₀.₅Zr₀.₅O₂ in hafnia's polar orthorhombic form, with Hf and Zr in alternate (001) planes", "Capture at the (+2/+1) level of La_Hf in Hf₀.₅Zr₀.₅O₂ in hafnia's polar orthorhombic form, with Hf and Zr in alternate (001) planes, alone and with a neighbouring defect", "Capture at the (+2/+1) level of Si_Hf in Hf₀.₅Zr₀.₅O₂ in hafnia's polar orthorhombic form, with Hf and Zr in alternate (001) planes, alone and with a neighbouring defect"], "method": "Every value is calculated by DFT, and not measured, in our plane-wave PAW DFT code. Each is under its method's name: the screened hybrid HSE06; DD-r²SCAN, which is r²SCAN with a share of 1/ε∞ = 0.205 of unscreened exact exchange; the middle-range hybrid HISS; or plain r²SCAN, whose gap is too narrow. The cell has 144 sites, on r²SCAN's lattice, with one mean-value k-point and smooth cutoffs centred on 510 eV (HSE06 and HISS) and 540 eV (DD-r²SCAN and r²SCAN). Each charge's start came from a search of many sites, shapes and spins in r²SCAN and HSE06, on an earlier build. HSE06 relaxed those starts. To find two states that a downhill path joins, one charge's structure is then given the other charge and relaxed. Each method relaxed both states at those spins, and followed each along the line through the minima, with closed shells kept unpolarised. Lower electronic states were searched for at both minima's structures, and not at the other points. The points take a looser SCF tolerance than the default, which moved a test's energy by under 0.2 meV. Where the carrier leaves its orbital on the defect, the difference of the two curves is extended as a straight line. Levels have Kumagai and Oba's correction (Phys. Rev. B 89, 195205), and count from that method's own band edges. The ions beyond the cell are added, as a second vibration that a point charge displaces, to the relaxation energies, Huang–Rhys factors, light, barriers and cross-sections. Cross-sections follow Alkauskas, Yan and Van de Walle (Phys. Rev. B 90, 075202), on each method's anharmonic curves. All take HSE06's electron–phonon coupling with the bands within 26 meV of the edge, uncorrected for the cell's charge, and a point charge's Sommerfeld factor at HSE06's harmonic mean mass. That analysis is by our own code. There is no spin–orbit coupling, dispersion term, vibrational entropy or narrowing of the gap by vibrations.", "lab_check": {"result": "This kind missed most of the marks that were set before it was compared with measurements. Only its levels passed. The figures are HSE06's, mostly for Si, Ge and GaN, and no gate oxide or silicon nitride was checked.", "levels": "Passed in HSE06 and DD-r²SCAN, and missed in the other two. 55 of 57 were found, and missed by 0.13 eV on average (10% of the gap), and by up to 0.67. DD-r²SCAN's missed by 0.13, HISS's by 0.18 and r²SCAN's by 0.28. Differences within a host missed by 0.14 eV, which is 90% of their mean size, though those over 0.2 eV had the right sign in 93% of pairs. The only three in oxides (Ga₂O₃ and ZnO) were all about 0.4 eV too shallow (34 to 71% of their depth). HSE06's gaps of GaN and AlN are 8% too narrow, and the other hybrids' 5 to 16% too wide. Oxides' gaps may be further off.", "relaxation_energies": "Missed. 20 were too large by 0.17 eV on average (53% of the measured mean), as an offset and not a factor, and the other hybrids' were larger still. In GaN about 0.07 eV of that comes from how the measured ones are defined. Changes within a host were good to 28%, and those over 0.1 eV had the right sign in 96% of pairs. Ten phonon energies were 37% too low, largely as they leave out the ions beyond the cell.", "light": "Missed. All 16 energies were too low, by 0.45 eV on average (17%; DD-r²SCAN's missed by 12% and HISS's by 11%) and by up to 1.3 in ZnO, though changes over 0.2 eV within a host all had the right sign. Ten widths in GaN were within 11% on average, but their order was unreliable.", "cross_sections": "Missed badly. 30 of 44 got a value. The 16 that release under three times their relaxation energy were off by a median factor of 10, and by up to 10⁵. The other 14 were off by a median factor of about 6,000, and by up to 10¹⁰ or more, nearly all too low, as were all 7 at attractive centres.", "barriers": "Missed. The cross-sections' own had a value for only 11, which missed by 0.02 eV on average, or as much as their size. Of the 16 classical barriers on the curves, 8 were under 0.1 eV, and the rest were 0.12 to 2.3 eV. So a high barrier or a small cross-section here doesn't show that the real capture is slow."}, "known_error": "A random sample, of 69 levels of 25 defects, was repeated in HSE06 in a cell about twice as large, at one k-point. In gaps over 2 eV the levels moved by 0.3% of the gap on average, the relaxation energies by 1.5% of their mean and the barriers by 5% of theirs. In narrower gaps those were 1.3%, 7% and 27%, the last mostly in a few cases. Cross-sections typically moved under twofold, but at worst by over 10⁵ (in Ge). By the later, fuller set of those repeats, about one in nine distances between the minima, and one in seven Huang–Rhys factors, moved by 10% or more. Searching 26 crossings in all coordinates changed their barriers by about 20% of their mean, and lowered 5 by over 0.1 eV. In a small cell, VASP's HSE06 repeated 172 sums of the two relaxation energies to 0.3% of their mean in the wider gaps, and to 0.5% in the narrower. In one more it ended in another electronic state, and was 55% higher. A barrier that rests on an extended curve is rough. Searching 61 defects again, with three times the random moves, found a lower state at 7 of their 183 stable charges (4%).", "definitions": "Q is the mass-weighted distance along the straight line from the higher charge's minimum (x = 0) to the lower's (x = 1). A charge's relaxation energy is its energy at the other's structure above its own minimum. Its phonon energy is from the cell's curvature along Q about that minimum, and its Huang–Rhys factor counts the phonons in its relaxation. A barrier on the curves is the least classical energy at which the two states meet, with the carrier at its band's edge. Tunnelling or a crossing off the line can make a real activation energy far lower, and a repulsive centre's field adds to it. Marcus's is (released − λ)²/4λ, for the mean relaxation energy λ, where the two are within twofold. A capture is inverted if it releases more than the final charge's relaxation energy. Light's energies are vertical ones, between the level and that band's edge. They're given where they lie in the gap and both charges keep the carrier on the defect, and don't show that it glows. A width is at half height, for a Gaussian. It takes one vibration along the line for all those in the cell, and so is narrower than they would give wherever soft and stiff ones both take part. A cross-section is for direct capture by many phonons alone, into one final structure, and is the coefficient over √(3kT/m), with the density-of-states mass. It leaves out capture through excited or hydrogen-like states, other vibrations, Auger capture and light, so a real one can be far larger. The carrier is taken to be in its band, though many oxides trap holes by themselves. A host's atom between the sites, with an empty site beside it, has sometimes just swung aside by about 1 Å, with its bonds whole. A small v is a vacancy.", "notes_with_values_in_HSE06_unless_they_name_another_method": ["In this host HSE06 traps a hole with no defect, about 0.35 eV from its band's edge. So a defect binds one only by as much as its level is deeper than that.", "Some of these results are doubtful; see the notes after them."], "band_gap_eV": {"HSE06": 5.62, "DD-r²SCAN": 6.33, "HISS": 6.49, "r²SCAN": 4.47}, "level_above_valence_band_eV": {"HSE06": 0.47, "DD-r²SCAN": 0.86, "HISS": 0.93, "r²SCAN": -0.11}, "distance_between_the_minima_u½Å": {"HSE06": 2.98, "DD-r²SCAN": 3.06, "HISS": 3.17, "r²SCAN": 2.53}, "longest_move_of_an_atom_Å": {"HSE06": 0.22, "DD-r²SCAN": 0.19, "HISS": 0.17, "r²SCAN": 0.18}, "part_of_each_relaxation_energy_from_ions_beyond_the_cell_eV": 0.29, "states": [{"charge": 2, "net_spin_μB": 3, "structure_in_HSE06": "One La lies on a 7-fold site of Hf, with 9 O at 2.32 to 3.17 Å. One Si lies 0.55 Å from a 7-fold site of Hf, with 4 O at 1.64 to 1.69 Å. Those two atoms are 3.43 Å apart.", "relaxation_is_a_rough_one_from_an_extended_curve_in": "HSE06 and DD-r²SCAN", "relaxation_energy_eV": {"HSE06": 1.0, "DD-r²SCAN": 1.12, "HISS": 1.26}, "phonon_energy_meV": {"HSE06": 28, "DD-r²SCAN": 29, "HISS": 30}, "Huang_Rhys_factor": {"HSE06": 29.0, "DD-r²SCAN": 33.0, "HISS": 36.0}}, {"charge": 1, "net_spin_μB": 2, "structure_in_HSE06": "One La lies on a 7-fold site of Hf, with 9 O at 2.32 to 3.16 Å. One Si lies 0.55 Å from a 7-fold site of Hf, with 4 O at 1.65 to 1.69 Å. Those two atoms are 3.42 Å apart.", "relaxation_energy_eV": {"HSE06": 1.31, "DD-r²SCAN": 1.37, "HISS": 1.46}, "phonon_energy_meV": {"HSE06": 32, "DD-r²SCAN": 32, "HISS": 32}, "Huang_Rhys_factor": {"HSE06": 36.0, "DD-r²SCAN": 37.0, "HISS": 40.0}}], "electron_capture": {"reaction": "La_Hf–Si_Hf(+2) + e⁻ → La_Hf–Si_Hf(+1)", "centre": "attractive", "energy_released_eV": {"HSE06": 5.15, "DD-r²SCAN": 5.47, "HISS": 5.56, "r²SCAN": 4.58}, "barrier_rests_on_an_extended_curve_in": "HSE06, DD-r²SCAN and HISS", "barrier_on_the_curves_eV": {"HSE06": "over 2.5", "DD-r²SCAN": "over 2.5", "HISS": "over 2.5"}, "Marcus's_barrier_eV": {"HSE06": "over 2.5", "DD-r²SCAN": "over 2.5", "HISS": "over 2.5"}, "emitted_light_eV": {"HSE06": 3.84, "DD-r²SCAN": 4.11, "HISS": 4.1}, "its_width_at_0_K_eV": {"HSE06": 0.57, "DD-r²SCAN": 0.57, "HISS": 0.58}, "doubts_on_the_cross_section": "In HSE06 the capture releases over three times its relaxation energy, where one vibration gives far too little, and other routes usually take over. An attractive centre often captures much faster through its hydrogen-like states.", "direct_multiphonon_cross_section_at_300_K_cm²": {"HSE06": "under 1e-24", "DD-r²SCAN": "under 1e-24", "HISS": "under 1e-24"}, "in_HSE06": {"coupling_eV_per_u½Å": 0.0044, "coupling_taken_at": "La_Hf–Si_Hf(+2)", "Sommerfeld_factor_at_300_K": 18.0}}, "hole_capture": {"reaction": "La_Hf–Si_Hf(+1) + h⁺ → La_Hf–Si_Hf(+2)", "centre": "repulsive", "energy_released_eV": {"HSE06": 0.47, "DD-r²SCAN": 0.86, "HISS": 0.93, "r²SCAN": -0.11}, "barrier_rests_on_an_extended_curve_in": "DD-r²SCAN and HISS", "barrier_on_the_curves_eV": {"HSE06": 0.09, "DD-r²SCAN": 0.02, "HISS": 0.03}, "Marcus's_barrier_eV": {"HSE06": 0.1, "DD-r²SCAN": 0.03, "HISS": 0.03}, "absorbed_light_that_frees_the_carrier_eV": {"HSE06": 1.78, "DD-r²SCAN": 2.22, "HISS": 2.4}, "direct_multiphonon_cross_section_at_300_K_cm²": {"HSE06": 4e-17, "DD-r²SCAN": 4.7e-16, "HISS": 2.7e-16}, "its_range_among_the_hybrids_in_decades": 1.1, "in_HSE06": {"coupling_eV_per_u½Å": 0.043, "coupling_taken_at": "La_Hf–Si_Hf(+2)", "Sommerfeld_factor_at_300_K": 0.016, "coefficient_at_300_K_cm³_per_s": 3e-10, "cross_section_cm²": {"150 K": 4.6e-18, "450 K": 1.2e-16}, "its_activation_energy_near_300_K_eV": 0.08}}, "agreement_between_methods": {"the_level_lies": {"in the gap's lower half": "HSE06, DD-r²SCAN and HISS", "outside the gap": "r²SCAN"}, "the_lower_barrier_on_the_curves_is": {"the hole's": "HSE06, DD-r²SCAN and HISS"}, "the_electron's_capture_is": {"inverted": "HSE06, DD-r²SCAN and HISS"}, "the_hole's_capture_is": {"not inverted": "HSE06, DD-r²SCAN and HISS"}, "range_of_λ_among_the_hybrids_as_percent_of_its_mean": 16}, "atoms_in_HSE06": {"orbital_that_takes_the_carrier": "By Löwdin's projections at x = 0.5 and one k-point, which can make like atoms differ, it has 53% on O12 (mostly p), 20% on O11 (mostly p) and 7% on O13 (mostly p), and 70% on the half of the atoms that is furthest from the defect.", "bonds_and_near_distances_that_change_most_Å_from_+2_to_+1": ["O11–O12 2.45 → 2.73", "O12–Zr4 2.151 → 2.012", "Zr3–O12 2.283 → 2.157", "Hf1–O4 2.995 → 3.111", "Zr1–O3 2.658 → 2.546", "O14–Zr4 2.145 → 2.253", "Zr2–O13 2.237 → 2.160"], "columns": "atom | place at x = 0, in Å from the defect's middle | move to x = 1, in Å | moments at x = 0 and 1, in μB | Bader charges likewise", "nearest_atoms": ["La1 | 1.34 -1.05 -0.20 | -0.01 0.00 0.01 | 0.04 0.03 | 2.21 2.20", "Si1 | -1.34 1.05 0.20 | 0.00 -0.01 -0.01 | 0.01 0.01 | 3.28 3.28", "O1 | -2.07 -0.14 -0.67 | -0.02 -0.01 0.00 | 0.01 0.01 | -1.56 -1.56", "O2 | -0.64 0.39 1.55 | -0.01 -0.04 -0.02 | 0.01 0.01 | -1.55 -1.56", "O3 | -2.25 2.28 0.86 | -0.09 -0.06 0.01 | 0.01 0.00 | -1.55 -1.56", "O4 | 0.07 1.19 -0.72 | -0.04 -0.04 -0.07 | 0.34 0.30 | -1.32 -1.35", "O5 | 2.05 -0.13 1.81 | -0.01 -0.01 0.00 | 0.00 0.00 | -1.35 -1.35", "O6 | -0.06 -2.31 1.16 | 0.00 -0.02 0.00 | 0.01 0.01 | -1.36 -1.36", "O7 | -0.27 -2.29 -1.49 | 0.00 -0.01 0.00 | 0.00 0.00 | -1.37 -1.38", "O8 | 2.58 -2.66 -1.51 | 0.00 0.00 0.00 | 0.00 0.00 | -1.38 -1.38", "O9 | 2.70 -2.61 1.13 | 0.01 0.00 0.00 | 0.00 0.00 | -1.36 -1.37", "O10 | 3.54 -0.19 -0.90 | -0.01 0.00 0.01 | 0.36 0.36 | -1.15 -1.15", "O11 | 0.26 3.09 1.32 | -0.12 -0.18 -0.07 | 0.20 0.00 | -1.24 -1.35", "Zr1 | -4.20 1.37 2.43 | 0.01 0.00 -0.02 | 0.00 0.00 | 2.74 2.74", "Hf1 | 1.48 3.78 -0.20 | -0.01 0.03 0.11 | 0.00 0.00 | 2.78 2.79", "Zr2 | 6.33 6.52 2.36 | 0.03 0.00 -0.01 | 0.00 0.00 | 2.74 2.74", "O12 | 1.94 4.83 1.67 | 0.06 0.04 0.01 | 0.66 0.00 | -0.93 -1.36", "O13 | 4.49 5.48 1.63 | 0.10 0.02 0.00 | 0.06 0.00 | -1.34 -1.36", "Zr3 | 3.81 3.79 2.48 | -0.06 0.07 -0.03 | 0.00 0.00 | 2.74 2.74", "Zr4 | 1.02 6.63 2.42 | 0.07 -0.11 -0.03 | 0.01 0.00 | 2.74 2.74", "O14 | -0.18 7.90 3.66 | 0.01 -0.01 0.00 | 0.00 0.00 | -1.38 -1.39"]}, "curves_in_HSE06": {"columns": "x | Q in u½Å | the cell's energy in eV above its own minimum, of La_Hf–Si_Hf(+2) | of La_Hf–Si_Hf(+1). Brackets mark a point that the curve leaves out, as one charge's electrons are changing their state there or before it, and a dash one that wasn't obtained.", "points": ["-1.68 | -4.99 | 2.614 | –", "-1.25 | -3.72 | 1.410 | –", "-0.83 | -2.48 | 0.610 | –", "-0.42 | -1.25 | 0.151 | (1.363)", "0.00 | 0.00 | 0.000 | 1.024", "0.25 | 0.74 | 0.050 | 0.579", "0.50 | 1.49 | 0.194 | 0.259", "0.75 | 2.23 | 0.410 | 0.065", "1.00 | 2.98 | (0.611) | 0.000", "1.37 | 4.07 | (0.771) | 0.144", "1.75 | 5.20 | – | 0.608", "2.12 | 6.32 | – | 1.410", "2.51 | 7.48 | – | 2.612"]}, "host_crystal": {"primitive_cell_Å": ["0.0000 5.0511 0.0000", "-0.0077 0.0000 5.0781", "5.2654 0.0000 -0.0080"], "supercell_matrix": [[-2, 1, -1], [1, -2, -1], [-1, -2, 1]], "nearest_image_Å": 12.5, "means_over_directions_in_r²SCAN": {"optical_permittivity": 4.88, "static_permittivity": 23.6, "mean_longitudinal_optical_phonon_meV": 83}, "masses_of_one_band_and_valley_in_HSE06": {"electron": {"density_of_states": 1.8, "harmonic_mean": 1.8}, "hole": {"density_of_states": 2.5, "harmonic_mean": 1.7}}}, "notes_on_the_results": {"notes_with_values_in_HSE06_unless_they_name_another_method": ["The search for starts, in HSE06 or r²SCAN, met a state well under its own lowest La_Hf–Si_Hf(+2), at this charge or another, in which the host had rearranged further or another defect had formed. That state wasn't taken as a start.", "The search for starts, in HSE06 or r²SCAN, met a state well under its own lowest La_Hf–Si_Hf(+1), at this charge or another, in which the host had rearranged further or another defect had formed. That state wasn't taken as a start.", "When the lowest La_Hf–Si_Hf(+1) was given a hole, it relaxed to a state 0.12 eV above the lowest La_Hf–Si_Hf(+2).", "In HISS the carrier changes its orbital on the defect between the minima. The curves keep to one orbital, so barriers beyond that change are less sure.", "In r²SCAN the level lies outside the gap, so one of the two charges would give up its carrier to a band.", "In r²SCAN the two states didn't keep one localised orbital and their own minima along the line, so there are no curves.", "With no defect, this host traps two holes in HSE06 as an O–O bond, and this level is little deeper than that, if at all. "]}, "run_times": ["HSE06 relaxation and search for lower electronic states in our DFT code, 4 runs (144 atoms): 44 to 64 s each on one H100.", "HSE06 in our DFT code: both charges' relaxations, the points of both curves, and the searches for lower electronic states (144 atoms): 315 s on one H100.", "HSE06 relaxation of the perfect supercell, and band edges in the primitive cell, in our DFT code (144 atoms): 24 s on one H200.", "HSE06 electron–phonon couplings with the band edges in our DFT code (144 atoms): 104 s on one H100.", "DD-r²SCAN in our DFT code: both charges' relaxations, the points of both curves, and the searches for lower electronic states (144 atoms): 373 s on one H100.", "DD-r²SCAN relaxation of the perfect supercell, and band edges in the primitive cell, in our DFT code (144 atoms): 24 s on one H200.", "HISS in our DFT code: both charges' relaxations, the points of both curves, and the searches for lower electronic states (144 atoms): 446 s on one H100.", "HISS relaxation of the perfect supercell, and band edges in the primitive cell, in our DFT code (144 atoms): 34 s on one H200.", "r²SCAN in our DFT code: both charges' relaxations, the points of both curves, and the searches for lower electronic states (144 atoms): 1,826 s on 32 vCPUs (Intel Xeon Platinum 8488C).", "r²SCAN relaxation of the perfect supercell, and band edges in the primitive cell, in our DFT code (144 atoms): 17 s on 32 vCPUs (AMD EPYC)."]}